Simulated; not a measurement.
{"formula": "La", "space_group": "P6_3/mmc", "property": "the elastic constants, and the bulk, shear and Young's moduli, in a hybrid", "method": {"name": "small strains in a hybrid, starting from the crystal as relaxed in B3LYP", "program": "dft", "run_in": "B3LYP", "as_run": ["The DFT code strained the relaxed crystal in B3LYP. Its stresses are corrected for a coarse k-mesh by runs of r²SCAN. r²SCAN has next to no gap there, so that correction is rough. With unscreened exchange a metal's shear constants may be further off."], "in_general": "The crystal is strained slightly along each independent direction, in the hybrid that relaxed it and its own magnetic order. Each cell's atoms are relaxed on a coarse k-mesh, and r²SCAN's change of stress on a fine one corrects for that, except in a magnetic or correlated insulator, or where a strain nearly closes r²SCAN's gap. The moduli are Hill's means at 0 K. The DFT code relaxes the crystal and each strained cell's atoms, and gives the stresses. Our own scripts combine them and fit the constants."}, "caution": "Some of these results are doubtful; see the notes after them.", "values": {"bulk_modulus_in_GPa": 26, "shear_modulus_in_GPa": 14, "Young's_modulus_in_GPa": 35}, "structure": {"cell": {"a": 3.877, "c": 12.492}, "sites": [["La", "2a", 0, 0, 0], ["La", "2c", "1/3", "2/3", 0.25]], "relaxed_in": "B3LYP", "starting_structure": "a measured one from the Crystallography Open Database"}, "notes_on_the_results": {"notes": ["The DFT code strained the relaxed crystal in B3LYP. Its stresses are corrected for a coarse k-mesh by runs of r²SCAN. r²SCAN has next to no gap there, so that correction is rough. With unscreened exchange a metal's shear constants may be further off.", "Elastic constants in GPa (atoms relaxed under strains of about 2%, x along a and y in the plane of a and b): C₁₁ = 46.5, C₁₂ = 19.4, C₁₃ = 14.0, C₃₃ = 50.1, C₄₄ = 12.4.", "A polycrystal, by Hill's mean: bulk modulus 26.4 GPa, shear modulus 13.9 GPa, Young's modulus 35.5 GPa, Poisson's ratio 0.28.", "With 243 k-points on the coarse mesh in place of 192, the bulk and shear moduli are 26.9 and 13.8 GPa, and single strains' stiffnesses move by up to 5%.", "Held at the hybrid's lattice and not its own, and with its atoms relaxed, r²SCAN gives a bulk modulus of 19.5 GPa and a shear modulus of 11.3 GPa."], "on_the_method": {"caveats": ["With 243 k-points on the coarse mesh in place of 192, the bulk and shear moduli are 26.9 and 13.8 GPa, and single strains' stiffnesses move by up to 5%."]}}, "run_times": {"this_calculation": ["r²SCAN relaxation in a fixed cell for the elastic constants, 5 runs (4 atoms, 2,166 k-points): from 5 s (1 step) to 87 s (4 steps) on 16 vCPUs, summing to 3.0 min.", "B3LYP relaxation in a fixed cell for the elastic constants, 4 runs (4 atoms, 192 k-points): from 29 s (1 step) to 4.7 min (3 steps) on 16 vCPUs, summing to 8.4 min.", "r²SCAN single point for the elastic constants, 10 runs (4 atoms): from 2 s (192 k-points) to 17 s (2,166 k-points) on 4 vCPUs, summing to 76 s.", "r²SCAN single point for the elastic constants, 2 runs (4 atoms, 2,166 k-points): 18 to 31 s each on 16 vCPUs (Intel Xeon).", "B3LYP single point for the elastic constants, 4 runs (4 atoms, 243 k-points): 70 s to 2.5 min each on 16 vCPUs, summing to 7.1 min.", "Together these used 5.3 vCPU-hours."]}}